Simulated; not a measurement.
{"formula": "Ti4Cu3Au", "space_group": "P4mm", "property": "orbital make-up of the electronic states", "method": {"name": "r²SCAN, with Löwdin's projections of the states", "program": "our DFT code", "known_error": "In our tests on 61 crystals, our DFT code and VASP agreed within 0.05 eV on a centre and 1 point on a share nine times in ten, but another choice of orbitals often changes a share by 10 to 60% of itself, and typically moves a centre by 0.1 eV, or by 0.3 for an early metal's d and 0.7 for a metal's p."}, "notes": ["Our DFT code projects the states on free atoms' orbitals, made orthogonal by Löwdin's method, and our own script averages over energy, so counts and shares are approximate.", "A shell's centre is the mean energy of the middle 80% of its filled states, over all its element's atoms, and its marks are the means around their 10% and 90% points. Its count includes its share of the bonds, so a formally empty shell has one too.", "Energies are from the Fermi level, and states are counted down to −12 eV, or −17 for Ti 3d. A shell may have gaps between its marks, so its centre is a mean and needn't be a level. Weight in a distant band can pull a mark far out, and the centre too.", "Densities of states are of both spins, and are converged to about 5%, except beside narrow peaks and in dips. Those at the Fermi level are averaged over about 0.1 eV, so beside a steep edge they take in its tail.", "The rest of the states lies in shells that aren't named, such as most elements' outer s, or in no orbital, as between the atoms. Most metals' empty p shells aren't projected on, so their neighbours' counts and shares take in part of that weight.", "These states are calculated without spin–orbit coupling, which would split Au 5d."], "values": {"filled_shells": {"Ti 3d": {"electrons_per_atom": 3.0, "centre_eV": -1.44, "lower_mark_eV": -4.2, "upper_mark_eV": -0.4}, "Cu 3d": {"electrons_per_atom": 9.7, "centre_eV": -3.3, "lower_mark_eV": -4.3, "upper_mark_eV": -2.4}, "Au 5d": {"electrons_per_atom": 9.5, "centre_eV": -5.73, "lower_mark_eV": -6.3, "upper_mark_eV": -3.4}}, "states_at_the_fermi_level_per_eV_per_atom": 0.55, "mean_states_per_eV_per_atom_in_ranges_from_the_fermi_level": {"−1.5 to 0 eV": 0.93, "−0.3 to 0 eV": 0.6, "0 to 0.3 eV": 0.49, "0 to 1.5 eV": 0.88}, "shares_at_the_fermi_level_percent": {"Ti 3d": 62, "Cu 3d": 4, "Au 5d": 1, "the rest": 33}, "states_at_the_fermi_level_per_eV_per_atom_of_its_element": {"Ti 3d": 0.68, "Cu 3d": 0.056, "Au 5d": 0.047}}, "structure": {"cell": {"a": 4.467, "c": 5.949}, "sites": [["Ti", "1a", 0, 0, 0], ["Ti", "1b", 0.5, 0.5, 0.0029], ["Ti", "2c", 0.5, 0, 0.7188], ["Cu", "1a", 0, 0, 0.4665], ["Cu", "2c", 0.5, 0, 0.2336], ["Au", "1b", 0.5, 0.5, 0.4711]], "relaxed_in": "r²SCAN", "starting_structure": "a calculated one from the Open Quantum Materials Database"}, "ground_state": {"method": "r²SCAN", "program": "our DFT code", "energy_above_hull_meV_per_atom": 26, "magnetic_order": "none"}, "notes_on_the_results": {"notes": ["Within 1.5 eV of the Fermi level the density of states, per eV and atom and averaged over about 0.1 eV, is highest (1.65) at +0.95 eV. Within 1.5 eV of the Fermi level it is lowest (0.35) at +0.35 eV."]}, "run_times": {"this_property": ["Our DFT code, r²SCAN single point with density of states (8 atoms, 384 k-points, 2,475-point k-mesh for the density of states): 24 s on 16 vCPUs (AMD EPYC)."]}}